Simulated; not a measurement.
{"material": "amorphous SiO₂/largely crystalline HfO₂ with an oxide layer of 75% Li and 25% Dy", "family": "dipole layers between amorphous silica and largely crystalline hafnia", "design": {"dopant": "Li", "codopant": "Dy", "share": 25}, "added_cations_1e14_per_cm2": {"Dy": 1.81, "Li": 5.44}, "method": "Learned potentials made this structure. NEP89 quenched the two films, and PET-MAD relaxed them, and then, with every mass set to 25 u, melted the middle of the stack at 5000 K, held it at 3200 K for 4.5 ps, cooled it to 1400 K in 9 ps and then to 100 K, and relaxed it. r²SCAN in our DFT code at 500 eV (PAW, Γ point, dipole correction) then relaxed it for up to 12 steps, towards 0.12 eV/Å. Atoms tagged 0 stayed where the potentials put them, and those tagged 2 moved as one body. The undoped stacks' and crystalline oxides' values were calculated beforehand in our DFT code, with the same PAW files. A threshold shift is the vacuum step of a blank, which is the same stack with a layer of HfO₂, less this stack's. The learned potential is poor for open 4f shells, so it melted Y in place of Dy, and only the DFT relaxation tells the two apart. There Dy is trivalent, with its 4f electrons held in the core, so their levels are left out of the gap.", "check_against_measurements": "This method missed its check: for six elements, differences between mean shifts were 0.32 V off, where 0.25 was allowed and predicting no change gives 0.44. That supports a large change's direction, and not its size. The other quantities are unchecked. Measured with Dy alone, in other stacks: about −0.25 V from a 1 nm cap, of which an unknown share reached the interface (Van Elshocht et al., Journal of Vacuum Science and Technology B 27, 209, 2009). No measured shift was compared for Li.", "limits": "There is no silicon channel, gate metal or fixed charge, and the layer was put at the interface by hand. The potentials have no explicit long-range electrostatics. PET-MAD's energies favour large dipoles more than r²SCAN's do, so it probably exaggerates differences between layers. The slab's free faces can set its gap. The melt's height is fixed by an assumed volume for each oxide, which the added thickness mostly repeats.", "note": "This is one small glass. Its step scatters from glass to glass by 0.6 to 1.2 V, depending on the layer, so only the mean of many is a prediction. A state's shares are as our DFT code divides it among the atoms, and another division would give other shares.", "caution": "Some of these results are doubtful; see the notes after them.", "zero_of_the_shifts": "The blank only adds HfO₂ to HfO₂, which should shift nothing, yet its vacuum step lies 0.26 ± 0.05 V from that of the stack with no layer, for an unknown cause. So the zero of these shifts is unsure by about that much, and those from the blank were mostly more negative than the measured ones.", "threshold_shift_of_all_cells_V": {"mean": -0.707, "standard_error": 0.075, "cells": 128, "mean_from_the_stack_with_no_layer": -0.443}, "r2SCAN": {"vacuum_step_hafnia_less_silica_eV": -0.907, "slab_gap_eV": 4.465, "highest_filled_state_shares": {"Si": 0.03, "O": 0.93, "Hf": 0.02, "Li": 0.02, "Dy": 0.0}, "lowest_empty_state_shares": {"Si": 0.0, "O": 0.4, "Hf": 0.6, "Li": 0.0, "Dy": 0.0}, "threshold_shift_V": -0.497, "largest_force_left_eV_per_angstrom": 1.306, "dopants": {"Dy": {"effective_coordination_number": 5.98, "oxygen_bond_angstrom": 2.314, "share_of_its_oxygens_on_Si": 0.5, "share_of_its_oxygens_on_Hf": 0.75}, "Li": {"effective_coordination_number": 2.86, "oxygen_bond_angstrom": 1.934, "share_of_its_oxygens_on_Si": 0.46, "share_of_its_oxygens_on_Hf": 0.54}}, "Si_O_Si_bridges": 44, "oxygens_on_one_Si": 8, "O_O_bonds": 0}, "structure_from_the_learned_potentials": {"cell_angstrom": [10.5, 10.5, 28.0], "elements": "Si O Si O O Si Si O Si O O O O Si O Si O O O O Si O Si O O Si Si Si O O O O Si O O Si O O O Si O O O Si O Si O O O O O O O Si Si O O O O O O O Si Si Si O Si O O Si O O O Hf O O O Hf Hf O Hf O O O O O O O O O O Hf O O O Hf O O O Hf O O O O O Hf O O O Hf O Hf O Hf Hf O Hf O O O O O Hf Hf O Hf Hf O O O Hf O Hf Hf O O Hf O O O Hf O Hf Hf O Li Dy O Li Li O Li Dy Li O O O Li", "tags": "00001100011011111111101000011110101011010100110101001100111000000000110012211121221212212221111111212211222122122122121112221111221221122122211111111111111111", "positions_angstrom": [[4.75, 7.036, 8.819], [2.42, 5.132, 6.073], [0.911, 1.338, 6.338], [9.968, 1.146, 5.569], [8.036, 0.934, 12.157], [7.104, 5.464, 9.481], [4.015, 5.354, 6.451], [6.361, 6.863, 9.029], [9.177, 10.267, 6.002], [10.219, 7.64, 10.072], [3.114, 10.25, 11.654], [8.077, 5.046, 8.172], [10.067, 7.179, 12.832], [4.611, 0.086, 11.092], [5.802, 4.75, 10.269], [9.829, 8.225, 11.572], [3.008, 4.538, 10.461], [8.324, 8.629, 11.58], [4.519, 0.728, 9.567], [1.924, 8.874, 9.791], [1.785, 4.86, 9.456], [4.184, 5.686, 8.06], [2.076, 9.009, 11.431], [8.884, 2.545, 8.284], [4.571, 6.675, 5.663], [6.017, 2.934, 6.426], [1.333, 4.062, 6.667], [6.745, 1.858, 11.709], [5.249, 1.321, 12.056], [8.017, 5.61, 13.592], [2.48, 7.683, 12.207], [9.097, 10.41, 7.642], [9.523, 4.441, 10.947], [2.568, 8.235, 5.682], [5.675, 9.418, 11.101], [8.727, 3.839, 7.311], [0.507, 9.358, 12.006], [6.89, 1.5, 10.055], [7.56, 3.459, 6.221], [9.653, 5.781, 13.507], [10.188, 4.301, 6.674], [6.894, 3.255, 12.564], [1.618, 2.688, 5.832], [0.97, 7.788, 9.035], [1.765, 6.39, 8.972], [9.485, 1.505, 11.56], [4.386, 8.223, 7.759], [8.998, 2.938, 10.937], [6.209, 0.022, 7.678], [9.774, 0.724, 10.11], [0.701, 8.116, 7.5], [10.209, 9.089, 5.482], [0.299, 4.602, 10.024], [4.363, 5.331, 10.981], [6.171, 10.5, 6.048], [0.667, 1.459, 7.938], [8.282, 5.457, 10.636], [4.31, 5.312, 12.582], [4.244, 6.866, 10.345], [5.818, 1.536, 5.587], [7.659, 10.104, 5.472], [1.819, 3.884, 8.188], [4.148, 8.184, 6.136], [5.887, 1.155, 8.788], [1.2, 8.951, 6.196], [4.926, 4.071, 6.033], [9.696, 1.158, 8.528], [5.078, 9.391, 5.547], [10.112, 4.601, 12.453], [7.389, 4.088, 13.89], [1.77, 10.483, 6.208], [5.759, 2.565, 7.997], [6.626, 7.795, 18.945], [4.253, 2.485, 22.104], [0.253, 9.489, 20.515], [6.676, 4.106, 18.784], [2.577, 4.188, 14.88], [5.265, 9.459, 18.358], [6.919, 7.735, 21.001], [8.942, 2.371, 17.086], [4.256, 5.984, 22.103], [3.11, 0.736, 22.525], [6.166, 4.271, 14.92], [5.552, 7.734, 22.473], [1.084, 2.72, 16.747], [0.255, 5.987, 20.515], [5.503, 9.488, 20.517], [9.301, 0.461, 18.576], [0.3, 4.235, 22.47], [8.029, 2.485, 20.712], [8.031, 5.986, 20.71], [2.576, 4.143, 16.897], [6.537, 9.523, 16.786], [6.634, 0.696, 18.861], [4.221, 4.51, 18.068], [5.549, 6.046, 18.43], [8.575, 3.434, 14.809], [1.361, 0.906, 18.765], [8.359, 4.236, 22.523], [0.208, 6.039, 18.395], [5.5, 2.487, 20.517], [3.111, 7.736, 22.525], [1.618, 0.851, 15.102], [1.462, 7.818, 18.876], [0.25, 2.484, 20.512], [9.505, 2.484, 22.1], [3.109, 4.236, 22.528], [3.78, 9.656, 16.661], [5.551, 4.234, 22.473], [9.507, 9.485, 22.104], [4.1, 0.684, 18.62], [9.504, 5.984, 22.1], [0.303, 0.737, 22.472], [7.658, 3.993, 16.813], [1.668, 4.236, 20.999], [2.781, 9.486, 20.713], [2.573, 0.775, 17.089], [5.503, 5.985, 20.516], [4.219, 7.59, 18.151], [1.206, 9.541, 16.903], [1.34, 4.178, 18.852], [8.361, 0.738, 22.528], [4.255, 9.486, 22.102], [6.918, 0.736, 21.002], [6.814, 5.954, 16.881], [10.467, 9.339, 18.463], [0.484, 9.804, 14.902], [1.547, 8.12, 14.949], [2.778, 2.486, 20.714], [2.782, 5.985, 20.713], [5.197, 2.43, 18.349], [5.551, 0.737, 22.474], [1.668, 0.735, 20.998], [2.652, 7.871, 16.773], [1.69, 6.026, 16.985], [8.03, 9.486, 20.719], [1.67, 7.736, 20.999], [3.718, 2.404, 16.85], [8.361, 7.733, 22.527], [0.302, 7.737, 22.471], [6.917, 4.236, 20.999], [9.374, 4.629, 17.906], [7.875, 0.615, 17.132], [10.436, 2.534, 18.396], [3.974, 7.063, 15.419], [4.44, 3.904, 13.933], [0.432, 3.054, 14.495], [9.274, 10.145, 15.859], [5.062, 8.922, 15.496], [7.488, 10.001, 10.83], [0.142, 5.399, 14.698], [7.712, 7.692, 17.379], [2.479, 6.36, 13.873], [6.602, 7.957, 11.539], [6.499, 2.256, 16.825], [0.009, 1.656, 12.775], [9.493, 7.666, 18.029], [5.625, 6.018, 15.331]]}, "structure_after_r2SCAN": {"cell_angstrom": [10.5, 10.5, 28.0], "elements": "Si O Si O O Si Si O Si O O O O Si O Si O O O O Si O Si O O Si Si Si O O O O Si O O Si O O O Si O O O Si O Si O O O O O O O Si Si O O O O O O O Si Si Si O Si O O Si O O O Hf O O O Hf Hf O Hf O O O O O O O O O O Hf O O O Hf O O O Hf O O O O O Hf O O O Hf O Hf O Hf Hf O Hf O O O O O Hf Hf O Hf Hf O O O Hf O Hf Hf O O Hf O O O Hf O Hf Hf O Li Dy O Li Li O Li Dy Li O O O Li", "tags": "00001100011011111111101000011110101011010100110101001100111000000000110012211121221212212221111111212211222122122122121112221111221221122122211111111111111111", "positions_angstrom": [[4.75, 7.036, 8.819], [2.42, 5.132, 6.073], [0.911, 1.338, 6.338], [9.968, 1.146, 5.569], [7.976, 0.956, 12.169], [7.134, 5.464, 9.461], [4.015, 5.354, 6.451], [6.361, 6.863, 9.029], [9.177, 10.267, 6.002], [10.226, 7.656, 10.086], [3.166, 10.035, 11.658], [8.077, 5.046, 8.172], [9.944, 7.247, 12.878], [4.612, -0.057, 11.006], [5.815, 4.731, 10.152], [9.816, 8.238, 11.579], [3.054, 4.506, 10.412], [8.328, 8.674, 11.529], [4.501, 0.745, 9.558], [1.847, 9.007, 9.662], [1.806, 4.865, 9.456], [4.184, 5.686, 8.06], [2.031, 8.93, 11.296], [8.884, 2.545, 8.284], [4.571, 6.675, 5.663], [6.017, 2.934, 6.426], [1.333, 4.062, 6.667], [6.648, 1.766, 11.645], [5.237, 1.086, 12.057], [7.698, 5.707, 13.135], [2.207, 7.387, 11.706], [9.097, 10.41, 7.642], [9.591, 4.502, 11.038], [2.568, 8.235, 5.682], [5.694, 9.299, 10.858], [8.727, 3.839, 7.311], [0.529, 9.366, 12.001], [6.908, 1.438, 10.026], [7.56, 3.459, 6.221], [9.313, 5.886, 13.498], [10.188, 4.301, 6.674], [6.616, 3.28, 12.19], [1.618, 2.688, 5.832], [0.97, 7.788, 9.035], [1.775, 6.397, 8.974], [9.434, 1.47, 11.578], [4.386, 8.223, 7.759], [9.115, 2.981, 11.095], [6.209, 0.022, 7.678], [9.716, 0.737, 10.111], [0.701, 8.116, 7.5], [10.209, 9.089, 5.482], [0.357, 4.599, 10.098], [4.406, 5.306, 10.882], [6.171, 10.5, 6.048], [0.667, 1.459, 7.938], [8.328, 5.447, 10.604], [4.409, 5.364, 12.465], [4.26, 6.859, 10.326], [5.818, 1.536, 5.587], [7.659, 10.104, 5.472], [1.819, 3.884, 8.188], [4.148, 8.184, 6.136], [5.887, 1.155, 8.788], [1.2, 8.951, 6.196], [4.926, 4.071, 6.033], [9.696, 1.158, 8.528], [5.078, 9.391, 5.547], [10.164, 4.794, 12.551], [7.086, 4.157, 13.49], [1.77, 10.483, 6.208], [5.759, 2.565, 7.997], [6.928, 8.135, 18.238], [4.533, 2.826, 21.418], [0.532, 9.83, 19.83], [6.962, 4.511, 18.139], [2.343, 4.442, 14.361], [5.582, 9.825, 17.683], [7.199, 8.076, 20.315], [9.464, 2.661, 16.171], [4.535, 6.325, 21.417], [3.39, 1.077, 21.84], [5.893, 4.392, 14.5], [5.832, 8.075, 21.788], [1.481, 2.912, 16.292], [0.535, 6.328, 19.83], [5.783, 9.829, 19.832], [9.577, 0.898, 17.967], [0.58, 4.576, 21.785], [8.309, 2.826, 20.026], [8.311, 6.326, 20.025], [2.809, 4.453, 16.416], [6.863, 9.892, 16.099], [6.948, 0.982, 18.191], [4.498, 4.839, 17.49], [5.84, 6.407, 17.738], [8.359, 3.492, 14.191], [1.654, 1.177, 18.168], [8.639, 4.576, 21.838], [0.438, 6.378, 17.707], [5.78, 2.827, 19.831], [3.391, 8.077, 21.839], [1.887, 1.187, 14.537], [1.707, 8.114, 18.18], [0.53, 2.825, 19.827], [9.784, 2.825, 21.414], [3.388, 4.577, 21.842], [4.113, 9.981, 16.043], [5.83, 4.575, 21.787], [9.787, 9.825, 21.418], [4.424, 1.085, 17.946], [9.784, 6.325, 21.415], [0.583, 1.077, 21.787], [8.122, 4.419, 16.264], [1.948, 4.576, 20.314], [3.061, 9.827, 20.028], [2.884, 1.118, 16.484], [5.783, 6.326, 19.83], [4.489, 7.954, 17.587], [1.573, 9.894, 16.325], [1.692, 4.557, 18.182], [8.641, 1.078, 21.842], [4.535, 9.827, 21.416], [7.198, 1.076, 20.316], [7.111, 6.267, 16.181], [10.703, 9.702, 17.745], [0.755, 10.135, 14.257], [1.885, 8.485, 14.366], [3.058, 2.827, 20.029], [3.062, 6.325, 20.028], [5.502, 2.852, 17.658], [5.831, 1.078, 21.789], [1.947, 1.076, 20.313], [2.932, 8.246, 16.244], [1.926, 6.359, 16.261], [8.31, 9.827, 20.034], [1.949, 8.076, 20.314], [4.035, 2.781, 16.14], [8.64, 8.074, 21.841], [0.582, 8.078, 21.786], [7.197, 4.576, 20.314], [9.677, 4.727, 17.616], [8.166, 0.971, 16.485], [10.686, 2.814, 17.802], [4.27, 7.333, 14.916], [4.235, 3.848, 13.73], [0.378, 3.114, 14.323], [9.672, 10.332, 15.49], [5.368, 9.217, 14.857], [7.497, 9.994, 10.711], [-0.8, 5.556, 15.056], [7.993, 8.055, 16.638], [2.7, 6.54, 13.584], [6.685, 7.855, 11.206], [6.939, 2.654, 16.301], [-0.02, 1.423, 12.786], [9.758, 7.969, 17.369], [5.831, 6.241, 14.613]]}, "notes_on_the_results": {"known_limit": "Where our DFT code holds a lanthanide's 4f shell in the core, it uses pslibrary's PAW files with an added f projector. That projector was set by agreement with VASP, so a repeat in VASP isn't wholly independent. "}, "run_times": ["melt and quench of 2 cells with the learned potential PET-MAD, 64 runs (158 atoms): 2,567 to 4,824 s each on 4 vCPUs (AMD EPYC, Intel Xeon).", "r²SCAN relaxation in our DFT code, 128 runs (158 atoms): 110 to 700 s each on 16 vCPUs (AMD EPYC, Intel Xeon).", "HSE06 single point in our DFT code, 4 runs (158 atoms): 462 to 659 s each on 16 vCPUs (AMD EPYC)."]}